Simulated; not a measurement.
{"material": "amorphous Ge₂₈Se₃₇S₃₅", "nominal_atomic_percent": {"Ge": 28.0, "S": 35.0, "Se": 37.0}, "how_its_cells_were_made": "A learned potential (a NEP) cooled 6 melts of about 100 atoms (starting temperature 1200 K) at 0.7 K/ps, under 0.3 GPa, and another, PET-MAD, annealed them. VASP, in r²SCAN+rVV10 without spin, then relaxed each glass's atoms and volume at 0 K. The melts were cooled under a load, which was chosen to bring six trial glasses near their measured densities. So fast a quench leaves more disorder than a real glass has, and the composition may really crystallise or unmix.", "cell": "Number 6 of 6. One cell's values scatter about the glass's.", "atoms_in_the_cell": {"Ge": 28, "S": 35, "Se": 37}, "structure": {"method": "A learned potential's quench, last relaxed in r²SCAN+rVV10 by our DFT code.", "cubic_cell_side_angstrom": 14.54, "positions_angstrom": {"Ge": [[0.2, 13.56, 6.78], [11.29, 5.38, 4.11], [6.37, 4.13, 7.12], [2.54, 9.24, 2.97], [11.2, 9.53, 12.98], [8.36, 11.71, 11.69], [14.08, 2.42, 6.52], [5.16, 0.37, 13.24], [11.47, 8.35, 9.79], [10.5, 7.03, 0.94], [12.8, 13.07, 4.57], [4.1, 6.79, 3.38], [12.52, 9.2, 7.22], [7.08, 2.7, 13.17], [9.71, 7.17, 6.84], [4.79, 12.13, 6.82], [1.42, 13.75, 12.58], [0.15, 10.51, 12.83], [9.72, 4.81, 13.69], [6.52, 11.95, 9.3], [13.71, 9.67, 3.92], [13.51, 0.58, 11.66], [1.49, 7.87, 12.49], [7.29, 12.3, 4.16], [6.07, 9.48, 2.29], [12.14, 2.04, 4.23], [3.36, 4.38, 7.33], [7.25, 12.35, 0.46]], "S": [[8.6, 6.62, 14.38], [6.07, 7.25, 2.39], [7.38, 4.94, 5.24], [5.18, 12.97, 14.32], [13.34, 7.8, 2.73], [0.27, 13.58, 10.67], [3.68, 7.69, 12.95], [11.91, 10.43, 9.02], [4.92, 13.38, 8.67], [14.46, 0.47, 13.69], [6.19, 11.21, 11.37], [12.01, 7.77, 11.88], [6.81, 0.91, 11.84], [7.26, 10.08, 4.11], [10.36, 1.78, 10.92], [9.92, 6.81, 3.11], [2.26, 4.79, 5.39], [9.24, 9.66, 11.91], [7.87, 13.43, 2.31], [0.35, 8.77, 14.21], [11.17, 9.15, 0.63], [2.69, 11.32, 6.48], [14.37, 9.62, 6.04], [10.74, 3.4, 3.19], [0.68, 5.84, 11.97], [0.79, 0.97, 7.65], [4.7, 2.63, 6.93], [0.87, 10.65, 2.87], [1.53, 12.14, 7.95], [11.91, 1.9, 6.45], [1.75, 11.86, 13.66], [12.55, 12.99, 6.8], [9.16, 4.68, 11.51], [7.15, 4.63, 11.96], [0.46, 13.51, 4.58]], "Se": [[6.3, 10.42, 7.5], [2.24, 4.58, 12.87], [11.98, 11.19, 3.43], [1.72, 4.11, 9.01], [11.87, 5.33, 0.0], [9.0, 2.72, 0.01], [7.46, 0.94, 7.42], [12.53, 11.5, 12.83], [5.21, 2.35, 0.04], [7.53, 7.04, 5.83], [11.36, 14.34, 10.98], [3.93, 4.51, 11.26], [14.4, 2.74, 4.17], [11.79, 2.94, 9.7], [14.36, 4.47, 7.63], [5.27, 13.31, 4.83], [8.74, 12.75, 9.6], [11.59, 0.01, 3.18], [4.26, 6.92, 10.99], [2.32, 7.18, 1.85], [4.09, 10.66, 1.89], [9.3, 7.58, 9.13], [13.56, 2.91, 11.24], [10.78, 5.12, 6.43], [5.04, 5.97, 7.91], [8.05, 2.95, 8.4], [13.62, 5.95, 3.86], [13.06, 7.26, 8.44], [7.36, 9.99, 0.37], [10.7, 9.02, 5.72], [9.05, 12.84, 5.71], [3.33, 0.31, 11.74], [3.48, 8.42, 5.01], [0.93, 9.48, 10.83], [4.01, 4.53, 4.07], [9.0, 13.03, 13.55], [8.84, 0.6, 5.46]]}}, "density": {"method": "The volume that VASP's r²SCAN+rVV10 gave after the learned potential's quench.", "known_error": "It was about 4% under the measured density in 32 chalcogenide glasses and films.", "g_per_cm3": 3.28}, "thermal_conductivity": {"method": "Calculated by the harmonic theory of Allen and Feldman, in r²SCAN+rVV10 without spin, by our plane-wave PAW DFT code. That relaxed the cell's atoms again at its volume, to 0.003 eV/Å, and found its force constants by perturbation theory, at 300 eV and Γ. They were interpolated to 4×4×4 wavevectors, with the long-ranged forces of the Born charges. A mode's diffusivity sums its couplings to the others by the heat flux, and we gave that sum's delta function a Gaussian's standard deviation of 0.52 meV, which is four spacings of the lower half of the modes. The modes have Bose–Einstein statistics, and the structure is frozen at every temperature. Anharmonicity, the long free paths of sound waves, any electrons' heat and a film's interfaces are left out.", "known_error": "It usually reads low, and it failed its check on changes. For about 35 chalcogenide glasses and films at room temperature, it gave a median of about 0.75 of the measured value, and 0.6 to 1.15 for eight in ten. Most bulk selenides read about 0.7, as did Ge₂Sb₂Te₅, the best-measured film, while one laboratory's films and two Te-rich glasses mostly read high. It followed the changes among bulk Ge–Ga–Se glasses, but among like tellurides it did worse than assuming none. Other temperatures are unchecked, and many such glasses soften or crystallise below 600 K.", "at_300_k_w_per_m_k": 0.147, "along_x_y_and_z_at_300_k_w_per_m_k": [0.143, 0.162, 0.136], "by_temperature_w_per_m_k": {"100 K": 0.125, "150 K": 0.136, "200 K": 0.142, "250 K": 0.145, "300 K": 0.147, "400 K": 0.149, "500 K": 0.15, "600 K": 0.151}}, "dielectric_response": {"method": "Perturbation theory in r²SCAN+rVV10 by our DFT code, on one shifted k-point, with the ions' part from the harmonic modes at Γ. One soft mode can dominate that part in a cell.", "known_error": "These weren't checked against measurements, and defect levels in a quenched cell's gap can inflate them. In 99 chalcogenide cells the electronic constant was a median 6% above that of a method in VASP, and the static one 9%.", "electronic_dielectric_constant": 4.85, "static_dielectric_constant": 6.37, "mean_born_charges_e": {"Ge": 2.41, "S": -1.15, "Se": -0.73}}, "run_times": ["r²SCAN+rVV10 relaxation, perturbation theory with a field and Allen–Feldman sums in our DFT code (100 atoms): 927 s on 16 vCPUs (AMD EPYC)."]}